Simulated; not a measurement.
{"material": "amorphous SiO₂/largely crystalline HfO₂ with an oxide layer of 75% Na and 25% Sn", "family": "dipole layers between amorphous silica and largely crystalline hafnia", "design": {"dopant": "Sn", "codopant": "Na", "share": 75}, "added_cations_1e14_per_cm2": {"Na": 5.44, "Sn": 1.81}, "method": "Learned potentials made this structure. NEP89 quenched the two films, and PET-MAD relaxed them, and then, with every mass set to 25 u, melted the middle of the stack at 5000 K, held it at 3200 K for 4.5 ps, cooled it to 1400 K in 9 ps and then to 100 K, and relaxed it. r²SCAN at 500 eV (PAW, Γ point, dipole correction) then relaxed it for up to 12 steps, towards 0.12 eV/Å. Atoms tagged 0 stayed where the potentials put them, and those tagged 2 moved as one body. The undoped stacks' and crystalline oxides' values were calculated beforehand in the DFT code, with the same PAW files. A threshold shift is the vacuum step of a blank, which is the same stack with a layer of HfO₂, less this stack's.", "check_against_measurements": "This method missed its check: for six elements, differences between mean shifts were 0.32 V off, where 0.25 was allowed and predicting no change gives 0.44. That supports a large change's direction, and not its size. The other quantities are unchecked. No measured shift was compared for Na. No measured shift was compared for Sn.", "limits": "There is no silicon channel, gate metal or fixed charge, and the layer was put at the interface by hand. The potentials have no explicit long-range electrostatics. PET-MAD's energies favour large dipoles more than r²SCAN's do, so it probably exaggerates differences between layers. The slab's free faces can set its gap. The melt's height is fixed by an assumed volume for each oxide, which the added thickness mostly repeats.", "note": "This is one small glass. Its step scatters from glass to glass by 0.6 to 1.2 V, depending on the layer, so only the mean of many is a prediction. A state's shares are as the DFT code divides it among the atoms, and another division would give other shares.", "zero_of_the_shifts": "The blank only adds HfO₂ to HfO₂, which should shift nothing, yet its vacuum step lies 0.26 ± 0.05 V from that of the stack with no layer, for an unknown cause. So the zero of these shifts is unsure by about that much, and those from the blank were mostly more negative than the measured ones.", "threshold_shift_of_all_cells_V": {"mean": -1.238, "standard_error": 0.077, "cells": 121, "mean_from_the_stack_with_no_layer": -0.966}, "r2SCAN": {"vacuum_step_hafnia_less_silica_eV": 0.22, "slab_gap_eV": 3.179, "highest_filled_state_shares": {"Si": 0.0, "O": 0.95, "Hf": 0.05, "Na": 0.0, "Sn": 0.0}, "lowest_empty_state_shares": {"Si": 0.02, "O": 0.58, "Hf": 0.12, "Na": 0.05, "Sn": 0.23}, "threshold_shift_V": -2.061, "largest_force_left_eV_per_angstrom": 0.113, "dopants": {"Na": {"effective_coordination_number": 3.44, "oxygen_bond_angstrom": 2.399, "share_of_its_oxygens_on_Si": 0.57, "share_of_its_oxygens_on_Hf": 0.62}, "Sn": {"effective_coordination_number": 4.6, "oxygen_bond_angstrom": 1.996, "share_of_its_oxygens_on_Si": 0.3, "share_of_its_oxygens_on_Hf": 0.8}}, "Si_O_Si_bridges": 43, "oxygens_on_one_Si": 10, "O_O_bonds": 0}, "structure_from_the_learned_potentials": {"cell_angstrom": [10.5, 10.5, 29.0], "elements": "Si O O O O Si Si O O O Si O Si O O Si Si O Si Si O O O O O O O Si O O Si O O O O O O O Si O Si Si O O Si O Si O O O O Si O O O O Si O O O Si O O Si O O Si O O Si Si Si O O O O Hf O O Hf Hf O O O O O Hf O O O O O Hf O O O Hf O O O O O O Hf O O Hf Hf Hf O O O O O Hf O O Hf Hf Hf O O Hf O O Hf O O O O Hf Hf O O Hf O Hf O Hf Hf O Hf Hf O O Na O O Sn Na Na O Na Na Sn O O Na O", "tags": "111110100100100011010101010011010011110010011010100100100001111001011011112111211211121112121122212211112122121221111112222221212122112222122222111111111111111", "positions_angstrom": [[6.14, 4.765, 11.284], [8.438, 8.09, 10.508], [1.646, 8.45, 11.641], [8.402, 10.143, 13.788], [7.321, 4.181, 10.313], [1.683, 9.349, 6.073], [9.161, 6.903, 9.799], [3.358, 4.165, 8.669], [4.925, 0.256, 5.831], [9.757, 5.955, 11.083], [9.61, 0.079, 6.257], [5.833, 0.377, 8.297], [4.785, 2.347, 10.963], [0.012, 7.313, 8.949], [5.95, 8.423, 5.501], [5.747, 9.278, 8.567], [7.69, 2.624, 10.094], [1.663, 6.026, 12.531], [7.364, 8.308, 6.345], [9.9, 0.189, 13.51], [2.105, 6.207, 7.916], [3.033, 1.039, 14.713], [8.967, 1.576, 6.079], [0.46, 10.167, 14.579], [4.511, 8.769, 7.622], [5.376, 8.725, 10.056], [7.072, 8.589, 7.929], [4.584, 9.181, 6.028], [9.997, 1.791, 13.485], [2.278, 0.454, 12.199], [1.116, 0.447, 8.378], [4.352, 1.958, 12.492], [8.209, 4.13, 6.77], [3.106, 8.949, 5.35], [7.402, 2.038, 15.336], [6.167, 4.427, 12.824], [6.304, 1.84, 10.557], [4.532, 9.958, 13.236], [8.014, 2.541, 7.001], [8.266, 6.064, 8.67], [7.956, 9.369, 15.151], [0.682, 6.831, 7.545], [0.907, 7.991, 6.466], [10.253, 10.189, 11.992], [4.819, 7.324, 10.692], [1.533, 2.036, 8.363], [3.522, 0.72, 13.212], [8.243, 2.182, 8.573], [1.513, 5.033, 10.184], [2.145, 10.183, 7.385], [6.48, 2.259, 6.594], [1.258, 9.996, 11.428], [10.131, 0.107, 7.815], [10.202, 5.732, 6.889], [0.449, 3.743, 12.053], [7.892, 6.78, 6.176], [8.597, 5.654, 7.12], [3.987, 2.076, 7.403], [8.492, 9.428, 5.938], [8.591, 9.969, 16.521], [0.645, 5.241, 11.505], [3.789, 6.535, 9.751], [4.767, 3.972, 10.849], [5.31, 1.259, 7.035], [0.48, 10.253, 5.379], [3.633, 1.842, 9.95], [3.064, 2.584, 8.601], [1.148, 10.356, 9.866], [3.995, 7.467, 12.084], [2.675, 5.5, 9.236], [2.452, 7.449, 12.61], [9.582, 2.981, 12.485], [8.85, 7.798, 17.733], [3.46, 9.013, 16.263], [1.89, 9.385, 21.836], [0.474, 0.869, 17.429], [5.445, 5.679, 16.183], [9.057, 5.285, 17.921], [8.889, 9.385, 21.835], [1.908, 7.153, 16.096], [1.649, 7.116, 19.731], [3.64, 9.059, 23.649], [3.57, 7.942, 19.311], [2.956, 0.715, 17.596], [5.673, 7.41, 17.519], [1.886, 1.412, 21.635], [10.013, 9.7, 18.344], [10.486, 8.14, 19.597], [3.542, 5.515, 20.002], [5.389, 4.133, 21.835], [5.685, 10.436, 18.085], [8.89, 4.137, 21.838], [5.482, 6.554, 19.467], [3.426, 0.168, 19.962], [3.639, 1.366, 23.589], [0.138, 6.618, 23.599], [3.641, 10.498, 22.118], [1.684, 6.22, 17.948], [7.14, 6.617, 23.594], [1.89, 4.137, 21.833], [5.233, 3.891, 15.338], [7.034, 7.894, 19.62], [7.45, 5.266, 15.715], [3.973, 9.62, 18.301], [0.142, 3.807, 23.648], [3.331, 5.638, 16.24], [5.389, 7.912, 23.225], [0.138, 10.5, 22.119], [7.102, 3.685, 14.509], [7.138, 3.807, 23.65], [8.27, 10.244, 19.048], [0.138, 9.06, 23.648], [8.887, 1.413, 21.638], [0.362, 0.204, 19.921], [1.746, 0.033, 16.073], [5.279, 6.848, 14.577], [2.599, 7.84, 14.172], [7.116, 9.066, 17.952], [8.891, 6.51, 19.475], [8.889, 7.913, 23.225], [8.89, 6.664, 21.641], [3.641, 6.617, 23.597], [5.389, 2.661, 23.224], [5.387, 1.412, 21.638], [0.139, 1.367, 23.591], [1.894, 1.319, 19.317], [7.138, 9.058, 23.649], [2.208, 3.16, 18.714], [5.387, 6.66, 21.641], [8.697, 4.027, 13.266], [8.889, 2.662, 23.224], [1.888, 7.914, 23.228], [0.188, 5.637, 20.085], [7.098, 5.372, 19.997], [0.14, 5.252, 22.126], [5.39, 9.383, 21.833], [3.64, 5.25, 22.123], [7.14, 1.366, 23.595], [9.047, 6.372, 16.28], [7.14, 5.249, 22.123], [1.888, 6.664, 21.644], [1.89, 2.662, 23.221], [7.141, 10.5, 22.121], [3.639, 3.808, 23.649], [0.326, 6.302, 15.432], [8.917, 1.783, 16.86], [5.124, 4.849, 18.124], [6.349, 9.51, 15.499], [3.086, 4.767, 18.153], [8.921, 10.135, 9.998], [5.346, 1.442, 16.071], [8.31, 7.809, 14.94], [8.168, 7.264, 12.612], [5.977, 3.01, 19.824], [4.692, 8.663, 14.695], [6.084, 6.362, 11.013], [1.084, 8.8, 17.028], [3.892, 4.248, 13.58], [8.889, 2.264, 11.135]]}, "structure_after_r2SCAN": {"cell_angstrom": [10.5, 10.5, 29.0], "elements": "Si O O O O Si Si O O O Si O Si O O Si Si O Si Si O O O O O O O Si O O Si O O O O O O O Si O Si Si O O Si O Si O O O O Si O O O O Si O O O Si O O Si O O Si O O Si Si Si O O O O Hf O O Hf Hf O O O O O Hf O O O O O Hf O O O Hf O O O O O O Hf O O Hf Hf Hf O O O O O Hf O O Hf Hf Hf O O Hf O O Hf O O O O Hf Hf O O Hf O Hf O Hf Hf O Hf Hf O O Na O O Sn Na Na O Na Na Sn O O Na O", "tags": "111110100100100011010101010011010011110010011010100100100001111001011011112111211211121112121122212211112122121221111112222221212122112222122222111111111111111", "positions_angstrom": [[6.14, 4.789, 11.288], [8.439, 8.112, 10.5], [1.702, 8.534, 11.69], [8.416, 10.232, 13.799], [7.332, 4.197, 10.332], [1.683, 9.349, 6.073], [9.156, 6.913, 9.801], [3.358, 4.165, 8.669], [4.925, 0.256, 5.831], [9.76, 5.976, 11.072], [9.61, 0.079, 6.257], [5.833, 0.377, 8.297], [4.796, 2.366, 10.966], [0.012, 7.313, 8.949], [5.95, 8.423, 5.501], [5.747, 9.278, 8.567], [7.701, 2.643, 10.103], [1.636, 6.105, 12.555], [7.364, 8.308, 6.345], [9.924, 0.26, 13.544], [2.105, 6.207, 7.916], [3.015, 1.183, 14.724], [8.967, 1.576, 6.079], [0.492, 10.239, 14.603], [4.511, 8.769, 7.622], [5.353, 8.737, 10.054], [7.072, 8.589, 7.929], [4.584, 9.181, 6.028], [10.007, 1.862, 13.505], [2.267, 0.574, 12.2], [1.116, 0.447, 8.378], [4.386, 1.988, 12.498], [8.209, 4.13, 6.77], [3.106, 8.949, 5.35], [7.394, 2.191, 15.334], [6.129, 4.499, 12.84], [6.315, 1.857, 10.551], [4.442, 9.985, 13.272], [8.014, 2.541, 7.001], [8.266, 6.064, 8.67], [7.934, 9.516, 15.184], [0.682, 6.831, 7.545], [0.907, 7.991, 6.466], [10.273, 10.24, 12.023], [4.807, 7.33, 10.697], [1.533, 2.036, 8.363], [3.504, 0.801, 13.238], [8.243, 2.182, 8.573], [1.532, 5.054, 10.214], [2.145, 10.183, 7.385], [6.48, 2.259, 6.594], [1.279, 10.065, 11.457], [10.131, 0.107, 7.815], [10.202, 5.732, 6.889], [0.444, 3.8, 12.084], [7.892, 6.78, 6.176], [8.597, 5.654, 7.12], [3.987, 2.076, 7.403], [8.492, 9.428, 5.938], [8.566, 10.14, 16.536], [0.651, 5.29, 11.524], [3.78, 6.545, 9.75], [4.784, 3.987, 10.83], [5.31, 1.259, 7.035], [0.48, 10.253, 5.379], [3.645, 1.853, 9.95], [3.064, 2.584, 8.601], [1.148, 10.367, 9.873], [4.003, 7.452, 12.101], [2.675, 5.5, 9.236], [2.474, 7.505, 12.663], [9.573, 3.035, 12.496], [8.869, 8.03, 17.842], [3.443, 9.208, 16.341], [1.898, 9.707, 21.957], [0.411, 1.089, 17.413], [5.48, 5.835, 16.293], [9.039, 5.519, 18.066], [8.896, 9.707, 21.956], [1.902, 7.35, 16.199], [1.669, 7.39, 19.843], [3.648, 9.381, 23.77], [3.6, 8.219, 19.381], [2.896, 0.947, 17.688], [5.77, 7.567, 17.572], [1.893, 1.734, 21.756], [10.03, 9.96, 18.429], [10.519, 8.423, 19.704], [3.539, 5.806, 20.109], [5.397, 4.455, 21.956], [5.679, 10.666, 18.071], [8.898, 4.459, 21.959], [5.497, 6.836, 19.568], [3.459, 0.47, 20.072], [3.646, 1.688, 23.71], [0.146, 6.94, 23.72], [3.648, 10.82, 22.239], [1.703, 6.472, 18.062], [7.147, 6.939, 23.715], [1.898, 4.459, 21.954], [5.246, 4.056, 15.412], [7.001, 8.211, 19.713], [7.493, 5.396, 15.798], [3.962, 9.92, 18.404], [0.15, 4.129, 23.769], [3.354, 5.848, 16.36], [5.397, 8.235, 23.346], [0.146, 10.822, 22.24], [7.102, 3.85, 14.552], [7.146, 4.129, 23.771], [8.274, 10.524, 19.045], [0.146, 9.383, 23.769], [8.895, 1.735, 21.759], [0.37, 0.504, 19.996], [1.708, 0.24, 16.146], [5.307, 6.99, 14.67], [2.616, 7.887, 14.227], [7.123, 9.293, 18.0], [8.914, 6.778, 19.593], [8.896, 8.235, 23.346], [8.898, 6.986, 21.762], [3.648, 6.939, 23.718], [5.396, 2.983, 23.345], [5.394, 1.734, 21.759], [0.146, 1.689, 23.712], [1.912, 1.608, 19.461], [7.145, 9.38, 23.77], [2.205, 3.425, 18.793], [5.395, 6.982, 21.762], [8.661, 4.091, 13.233], [8.897, 2.984, 23.345], [1.896, 8.236, 23.35], [0.205, 5.924, 20.195], [7.109, 5.671, 20.114], [0.147, 5.574, 22.247], [5.398, 9.705, 21.954], [3.648, 5.573, 22.244], [7.148, 1.688, 23.716], [9.032, 6.57, 16.41], [7.148, 5.571, 22.244], [1.896, 6.986, 21.765], [1.897, 2.984, 23.342], [7.148, 10.822, 22.242], [3.647, 4.13, 23.77], [0.315, 6.474, 15.579], [8.84, 1.96, 16.948], [5.137, 5.064, 18.255], [6.327, 9.681, 15.496], [3.102, 5.026, 18.279], [8.972, 10.162, 10.098], [5.323, 1.638, 16.104], [8.287, 7.948, 15.019], [8.154, 7.39, 12.679], [6.072, 3.372, 19.968], [4.668, 8.788, 14.803], [6.084, 6.378, 10.98], [1.077, 9.017, 17.106], [3.892, 4.35, 13.673], [8.906, 2.292, 11.14]]}, "run_times": ["melt and quench of 2 cells with the learned potential PET-MAD, 64 runs (159 atoms): 3,221 to 5,228 s each on 4 vCPUs (AMD EPYC, Intel Xeon).", "r²SCAN relaxation, 124 runs (159 atoms): 97 to 925 s each on 16 vCPUs (AMD EPYC, Intel Xeon).", "HSE06 single point, 4 runs (159 atoms): 355 to 766 s each on 16 vCPUs (AMD EPYC, Intel Xeon)."]}